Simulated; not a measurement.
{"formula": "Cs8BeZr6Br20", "space_group": "Fm-3m", "property": "electric field gradients and quadrupole couplings", "method": {"name": "r²SCAN+rVV10", "program": "dft", "known_error": "In our tests on 74 crystals, 83 quadrupole couplings of various elements lay typically 10% from the measured ones, and within 25% four times in five, though small ones can be far off."}, "notes": ["The gradients are for atoms at rest. Vzz is the tensor's principal value of largest size. A coupling is the size of eQVzz/h, for the isotope's tabulated quadrupole moment Q (Stone, IAEA, INDC(NDS)-0833, 2021). A site's number counts its element's sites in the structure's order.", "The remaining notes are on the crystal's structure and ground state.", "The gap of a halide in r²SCAN+rVV10 is typically 25 to 35% too narrow, by our tests."], "structure": {"cell": {"a": 17.112}, "sites": [["Cs", "32f", 0.3607, 0.3607, 0.3607], ["Be", "4a", 0, 0, 0], ["Zr", "24e", 0.1394, 0, 0], ["Br", "8c", 0.25, 0.25, 0.25], ["Br", "24e", 0.307, 0, 0], ["Br", "48h", 0, 0.1592, 0.1592]], "relaxed_in": "r²SCAN+rVV10", "starting_structure": "a guess, made by putting other elements into another crystal's structure, and relaxing or resizing it with learned potentials"}, "values": {"sites": {"Cs": {"Vzz_1e21_V_per_m2": -10.6, "asymmetry": 0.0, "isotope": "133Cs", "quadrupole_coupling_size_MHz": 0.879, "highest_NQR_line_MHz": 0.188}, "Be": {"Vzz_1e21_V_per_m2": 0.0}, "Zr": {"Vzz_1e21_V_per_m2": -11.2, "asymmetry": 0.0, "isotope": "91Zr", "quadrupole_coupling_size_MHz": 47.7, "highest_NQR_line_MHz": 14.3}, "Br1": {"Vzz_1e21_V_per_m2": 0.0}, "Br2": {"Vzz_1e21_V_per_m2": 12.2, "asymmetry": 0.0, "Vzz_axis": "along ⟨100⟩ (towards a neighbouring Zr)", "isotope": "79Br", "quadrupole_coupling_size_MHz": 90.9, "highest_NQR_line_MHz": 45.4}, "Br3": {"Vzz_1e21_V_per_m2": -10.9, "asymmetry": 0.65, "Vzz_axis": "along ⟨100⟩", "isotope": "79Br", "quadrupole_coupling_size_MHz": 81.4, "highest_NQR_line_MHz": 43.5}}}, "ground_state": {"method": "r²SCAN+rVV10", "program": "dft", "energy_above_hull_meV_per_atom": 0, "magnetic_order": "none"}, "notes_on_the_results": {"notes": ["By Löwdin's projections, Br2's p orbital along the axis of Vzz holds 1.76 electrons, and the two across it 1.83 each on average; Br3's p orbital along the axis of Vzz holds 1.86 electrons, and the two across it 1.75 each on average. These counts move charge from anions to cations, so they compare only between sites with like neighbours, and to about 0.03 electron. In our tests an imbalance of under 0.2 electron followed the gradient poorly."]}, "run_times": {"this_property": ["r²SCAN+rVV10 single point with electric field gradients (35 atoms, 3×3×3 k-mesh): 10 s on 16 vCPUs (AMD EPYC).", "r²SCAN+rVV10 single point (35 atoms, 3×3×3 k-mesh): 26 s on 16 vCPUs (Intel Xeon).", "Together these used 9.6 vCPU-minutes."]}}